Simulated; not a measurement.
{"formula": "Sr2Au2Sn", "space_group": "Immm", "property": "Bader charges", "method": {"name": "r²SCAN, with Bader's analysis of the density", "program": "our DFT code", "known_error": "In our tests on over 100 crystals, our DFT code's and VASP's mean charges of an element differed by 0.01 e in the median, and by about 0.3 e at most, in perchlorates, where our DFT code's match a calculation with all the electrons."}, "notes": ["A Bader charge is not an oxidation state: in a salt it's usually smaller, and in an alloy it also counts how the atoms share the space.", "Our own script averages the atoms' charges, and gives any maximum of the density on a bond between two like atoms of a non-metal or metalloid to those atoms.", "Electrons between the atoms, as in an electride, count as an atom's unless the density has a maximum there.", "The values leave out spin–orbit coupling."], "structure": {"cell": {"a": 4.65, "b": 6.484, "c": 9.106}, "sites": [["Sr", "4i", 0, 0, 0.2949], ["Au", "4g", 0, 0.2833, 0], ["Sn", "2b", 0, 0.5, 0.5]], "relaxed_in": "r²SCAN", "starting_structure": "a calculated one from the Alexandria database"}, "values": {"mean_charges_e": {"Sr": 1.39, "Au": -1.08, "Sn": -0.62}, "mean_basin_volumes_Å3": {"Sr": 19.9, "Au": 31.1, "Sn": 35.3}}, "ground_state": {"method": "r²SCAN", "program": "our DFT code", "energy_above_hull_meV_per_atom": 14, "magnetic_order": "none"}, "run_times": {"this_property": ["Our DFT code, r²SCAN single point with Bader charges (5 atoms, 768 k-points): 16 s on 4 vCPUs (AMD EPYC)."]}}